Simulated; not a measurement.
{"formula": "Na2PdTe2", "space_group": "Cmc2_1", "property": "relaxed structure and formation energy", "method": {"name": "r²SCAN+rVV10", "program": "our DFT code"}, "notes": ["A learned potential took the relaxation's first steps, and DFT finished it. No distortion of lower symmetry was looked for, except any that an order of spins or orbitals brings, so the crystal may be unstable against one.", "The values with spin–orbit coupling rest on a further run, with no atom moved. All the others leave it out.", "The hull is built from a list of measured and predicted phases of these elements, in the same method. Most of those were relaxed by a learned potential and then loosely by DFT, which in a few left the potential's cell as it was.", "In our tests the cohesive energies of 22 transition metals missed by 0.4 eV per atom on average, and a compound carries its elements' errors in proportion.", "A label such as Na1 counts that element's sites, in the structure's order.", "The formation energy is relative to bcc Na, fcc Pd (ferromagnetic in r²SCAN+rVV10, unlike the real metal; the moments lower that metal by about 10 meV per Pd atom) and trigonal Te.", "Without spin–orbit coupling, a narrow gap in r²SCAN+rVV10 of a compound of Sb, Te, Hg or Tl can be too wide as well as too narrow."], "caution": "Some of these results are doubtful; see the notes after them.", "structure": {"cell": {"a": 3.951, "b": 11.342, "c": 11.978}, "sites": [["Na", "4a", 0, 0.0579, 0], ["Na", "4a", 0, 0.3259, 0.234], ["Pd", "4a", 0, 0.3617, 0.8844], ["Te", "4a", 0, 0.0513, 0.2619], ["Te", "4a", 0, 0.225, 0.5071]], "relaxed_in": "r²SCAN+rVV10", "before_relaxation": {"source": "a guess, made by putting other elements into another crystal's structure, and relaxing or resizing it with learned potentials", "space_group": "Cmc2_1", "cell": {"a": 3.974, "b": 11.482, "c": 12.139}, "sites": [["Na", "4a", 0, 0.0588, 0], ["Na", "4a", 0, 0.327, 0.2289], ["Pd", "4a", 0, 0.3625, 0.8817], ["Te", "4a", 0, 0.0531, 0.2611], ["Te", "4a", 0, 0.2227, 0.5022]]}}, "values": {"formation_energy_eV_per_atom": -0.783, "energy_above_hull_meV_per_atom": 29, "cohesive_energy_eV_per_atom": 3.13, "band_gap_eV": 0.66, "gap_is_direct": false, "least_direct_gap_eV": 1.22, "density_g_per_cm3": 5.04, "volume_Å3_per_atom": 26.84, "magnetic_order": "none", "formation_energy_with_spin_orbit_eV_per_atom": -0.775, "band_gap_with_spin_orbit_eV": 0.62, "least_direct_gap_with_spin_orbit_eV": 1.14, "dimensions_of_bonding": 3, "is_polar": true, "nearest_neighbours_Å": {"Pd–Te": 2.65, "Na–Te": 3.11}, "neighbours": {"Na1": "5 Te at 3.11 to 3.21 Å and 2 Pd at 3.28 Å", "Na2": "6 Te at 3.13 to 3.46 Å and 2 Pd at 3.42 Å [distorted NaTe₆ trigonal prism]", "Pd": "4 Te at 2.65 Å and 4 Na (2 at 3.28 and 2 at 3.42 Å) [PdTe₄ square, angles 84 to 96°]", "Te1": "2 Pd at 2.65 Å (96° apart) and 5 Na at 3.11 to 3.25 Å", "Te2": "2 Pd at 2.65 Å (96° apart) and 6 Na at 3.16 to 3.46 Å"}, "shortest_distances_of_other_pairs_Å": {"Na–Na": 3.95, "Pd–Pd": 3.95}, "lowest_mixture_of_other_formulas": [{"formula": "Na2Te", "space_group": "Fm-3m", "share_of_atoms": 0.6, "formation_energy_eV_per_atom": -1.104, "structure_is_from": "the Materials Project"}, {"formula": "Pd3Te2", "space_group": "R32", "share_of_atoms": 0.25, "formation_energy_eV_per_atom": -0.389, "structure_is_from": "OQMD"}, {"formula": "PdTe2", "space_group": "P-3m1", "share_of_atoms": 0.15, "formation_energy_eV_per_atom": -0.349, "structure_is_from": "the Materials Project"}], "energy_above_that_mixture_meV_per_atom": 29}, "notes_on_the_results": {"notes": ["With a gap as narrow as this crystal's, r²SCAN+rVV10 can put the wrong valley lowest, as it does in Ge.", "Through its 5 Te, Na1 shares a face with 1 Na, edges with 5 Na and 3 Pd, and corners with 10 Na (Na–Te–Na 77 to 158°) and 4 Pd. Through its 6 Te, Na2 shares a face with 1 Na, edges with 7 Na and 4 Pd, and corners with 10 Na (Na–Te–Na 121 to 144°) and 4 Pd. Through its 4 Te, Pd shares edges with 7 Na and 2 Pd, and corners with 8 Na.", "An estimate puts this formula's other structure higher. It rests on a stored DFT result in VASP's r²SCAN+rVV10, shifted by a fit to the scale of our DFT code's r²SCAN+rVV10. Only the shift depends on a structure that a learned potential relaxed. The nearest is in space group Immm, and is estimated to lie about 20 meV per atom higher.", "The relaxed crystal is itself among the listed phases, one built by analogy with a form of Na₂PdSe₂.", "No moments survive from a start with parallel spins.", "The band gap is indirect, from the zone-boundary point k = (0, 1, 0) to a point near k = (0.24, 0.23, 0). The least direct gap lies at a point near k = (0.2, 0.57, 0). Here k is in the reciprocal axes of the conventional cell."], "on_the_method": {"known_error": "On compounds with a large volume per atom in our tests, it missed measured formation enthalpies by 0.06 eV per atom and volumes by 1.7% on average. Its competing phases and elements may have used any of our builds. Put on one zero, their energies agreed within 0.13 meV per atom in nine of ten, but about one magnetic run in fifty ended in another state."}}, "run_times": {"relaxation_and_ground_state": ["The learned potential PET-MAD, first guess at the structure, which DFT may not use (10 atoms): 16 s on 4 vCPUs (AMD EPYC).", "Our DFT code, r²SCAN+rVV10 single point, 4 runs (10 atoms): from 9 s (81 k-points) to 17 s (192 k-points) on 4 vCPUs (AMD EPYC), summing to 52 s.", "Our DFT code, r²SCAN+rVV10 relaxation (10 atoms, 80 k-points, 5 steps): 9 s on 16 vCPUs (Intel Xeon).", "Our DFT code, r²SCAN+rVV10 single point with band energies (10 atoms, 80 k-points, bands at 119 k-points): 36 s on 16 vCPUs (Intel Xeon).", "Our DFT code, r²SCAN+rVV10 single point with band energies, 2 runs (10 atoms, 80 k-points): 12 s (bands at 20 k-points) and 16 s (bands at 38 k-points) on 4 vCPUs (AMD EPYC).", "Our DFT code, r²SCAN+rVV10+SOC single point with band energies (10 atoms, 81 k-points, bands at 14 k-points): 20 s on 16 vCPUs (Intel Xeon).", "Together these used 24 vCPU-minutes."]}}